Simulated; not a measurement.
{"formula": "PdPt7", "space_group": "Fm-3m", "property": "plasma frequency and Fermi velocity", "method": {"name": "r²SCAN", "program": "The DFT code and BoltzTraP2 26.3.1", "known_error": "In our tests on 28 metals, its plasma frequencies missed the measured ones by 13% in the median and were mostly too high, most of all in the magnets Fe and FeSn, at 1.7 and 2.6 times the measured."}, "notes": ["BoltzTraP2 interpolated the bands from 7140 irreducible k-points. The sums over the Fermi surface are at 300 K, without spin–orbit coupling. The plasma frequency is Drude's, unscreened. All electrons are taken to have one mean free path λ, which isn't calculated. Correlations that make electrons heavier are left out.", "These are the figures of the magnetic order that is given, and can change much with that order."], "caution": "The crystal's structure or ground state is in some doubt; see the notes after the results.", "values": {"plasma_frequency_eV": 7.68, "rms_fermi_velocity_1e5_m_per_s": 4.37, "resistivity_times_mean_free_path_1e-16_ohm_m2": 4.29}, "structure": {"cell": {"a": 7.867}, "sites": [["Pd", "4a", 0, 0, 0], ["Pt", "4b", 0.5, 0.5, 0.5], ["Pt", "24d", 0, 0.25, 0.25]], "relaxed_in": "r²SCAN", "starting_structure": "a calculated one from the Open Quantum Materials Database"}, "ground_state": {"method": "r²SCAN", "program": "dft", "energy_above_hull_meV_per_atom": 0, "magnetic_order": "ferromagnetic", "kind_of_order_is_decided_in_this_method": false}, "notes_on_the_results": {"notes": ["In these bands the largest site moment is 0.00 μB, against the ground state's 0.23 μB.", "The remaining notes are on the crystal's structure and ground state.", "The magnetic order is undecided, since the lowest states are too close to rank with confidence. DFT often gives a metal weak moments that the real one lacks, so this one's may not be real."]}, "run_times": {"this_property": ["r²SCAN single point with band energies, 3 runs (8 atoms, 7×7×7 k-mesh): from 10 s (bands at 35 k-points) to 20 s (bands at 165 k-points) on 4 vCPUs (AMD EPYC), summing to 42 s.", "r²SCAN single point with band energies, 30 runs (8 atoms, 7×7×7 k-mesh): from 7 s (bands at 434 k-points) to 16 s (bands at 476 k-points) on 16 vCPUs, summing to 5.6 min.", "BoltzTraP2, band interpolation and Boltzmann transport, 6 runs (8 atoms, 20 bands): from 21 s (72 irreducible k-points) to 2.5 min (2,600 irreducible k-points) on 4 vCPUs (AMD EPYC), summing to 5.3 min.", "BoltzTraP2, band interpolation and Boltzmann transport (8 atoms, 20 bands, 7,140 irreducible k-points): 12 min on 32 vCPUs (AMD EPYC).", "Together these used 8.3 vCPU-hours."]}}